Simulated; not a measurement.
{"formula": "Sr4Pd2Au", "space_group": "Cm", "property": "Mössbauer parameters", "of": {"nucleus": "197Au"}, "method": {"name": "r²SCAN", "program": "dft", "known_error": "Those of linear gold(I) were 11 to 38% too small, and those of square-planar gold(III) up to 1.9 mm/s off, most of all where the measured one is near zero."}, "notes": ["Spin–orbit coupling is left out, which can move the gradients at and beside Au. In our tests it moved some heavy elements' by next to nothing, and Bi's in Bi₂Se₃ by over half.", "The line was fitted to shifts from −1.47 to +2.45 mm/s, so one outside that range may be further off."], "caution": "Some of these results are doubtful; see the notes after them.", "structure": {"cell": {"a": 12.243, "b": 9.331, "c": 8.274, "beta": 109.21}, "sites": [["Sr", "2a", 0, 0, 0], ["Sr", "2a", 0.0074, 0, 0.5146], ["Sr", "2a", 0.4942, 0, -0.0004], ["Sr", "2a", 0.504, 0, 0.5115], ["Sr", "4b", 0.2244, 0.2439, 0.8672], ["Sr", "4b", 0.2409, 0.242, 0.3715], ["Pd", "2a", 0.2799, 0, 0.144], ["Pd", "2a", 0.291, 0, 0.6484], ["Pd", "4b", 0.4406, 0.2501, 0.7241], ["Au", "2a", 0.7828, 0, 0.1461], ["Au", "2a", 0.7881, 0, 0.6472]], "relaxed_in": "r²SCAN", "starting_structure": "a calculated one from the Alexandria database"}, "values": {"sites": {"Au1": {"isomer_shift_mm_per_s": null, "quadrupole_splitting_mm_per_s": -0.89, "Vzz_1e21_V_per_m2": -8.3, "asymmetry": 0.24, "Vzz_axis": "towards a neighbouring Sr"}, "Au2": {"isomer_shift_mm_per_s": null, "quadrupole_splitting_mm_per_s": 1.7, "Vzz_1e21_V_per_m2": 15.5, "asymmetry": 0.47, "Vzz_axis": "at 87° to its shortest bond (to Pd)"}}}, "ground_state": {"method": "r²SCAN", "program": "dft", "energy_above_hull_meV_per_atom": 20, "magnetic_order": "none"}, "notes_on_the_results": {"notes": ["The parameters are for atoms at rest. Velocities are for the γ ray of 77.3 keV. The splitting has the sign of eQVzz, for the ground level's tabulated quadrupole moment Q of +547 mb (Stone, IAEA, INDC(NDS)-0833, 2021). A site's number counts its element's sites in the structure's order.", "At Au1 the isomer shift comes out as +7.93 mm/s.", "At Au1, a coarser mesh of k-points changes the quadrupole splitting by 0.06 mm/s.", "At Au2 the isomer shift comes out as +6.86 mm/s.", "By Löwdin's projections in the DFT code, Au1's d orbitals hold 9.71 electrons, and dxy + dx²−y² − (dxz + dyz)/2 − dz² is 0.00, with z along the axis of Vzz; Au2's d orbitals hold 9.70 electrons, and dxy + dx²−y² − (dxz + dyz)/2 − dz² is −0.01, with z along the axis of Vzz. These counts move charge from anions to cations, so they compare only between sites with like neighbours, and to about 0.03 electron. A positive imbalance makes Vzz more positive, but uneven p orbitals, which aren't counted, often outweigh it.", "The isomer shift is against a source in Pt, from the density at the nucleus by a straight line that is fitted to the measured shifts of 12 sites. It misses those by nearly a fifth of their range, so the shift isn't given as a value."]}, "run_times": {"this_property": ["r²SCAN single point with electric field gradients (14 atoms, 432 k-points): 2.2 min on 16 vCPUs (Intel Xeon).", "r²SCAN single point with electric field gradients on a coarser k-mesh as a check (14 atoms, 243 k-points): 83 s on 4 vCPUs (AMD EPYC).", "r²SCAN single point (14 atoms, 243 k-points): 62 s on 16 vCPUs (AMD EPYC).", "Together these used 57 vCPU-minutes."]}}